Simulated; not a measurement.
{"formula": "EuCuTeO6", "space_group": "P-31c", "property": "effective masses", "method": {"name": "r²SCAN without spin–orbit coupling or phonons, as the bare bands' conductivity masses, averaged over each edge's carriers at 300 K", "program": "The DFT code and BoltzTraP2 26.3.1"}, "notes": ["A carrier's mass is the harmonic mean over directions.", "The distance to the next band is the least at one k-point, among the states within 0.1 eV of the edge.", "The masses are averaged over magnetic domains.", "Spin–orbit coupling on its heavy atoms can change the masses markedly.", "The moments are held in their order, which a real crystal may have lost at 300 K. Another order, even of nearly the same energy, can halve or double a heavy mass.", "The remaining notes are on the crystal's structure and ground state.", "r²SCAN puts Eu's filled 4f levels too high, which narrows the gap of a compound of divalent Eu or closes it, and its volume can be 5% too small. It also binds trivalent Eu too weakly, by about 0.6 eV for each Eu atom beyond its usual error, in our test against measurement.", "Beside the open 4f shell of trivalent Ce, Eu or Yb, the gap in r²SCAN usually opens at the 4f levels, and was 4 to 8 times too narrow in our tests on five oxides.", "r²SCAN can choose the wrong magnetic order, or give one to a crystal that really has none."], "caution": "Some of these results are doubtful; see the notes after them.", "structure": {"cell": {"a": 5.1, "c": 10.071}, "sites": [["Eu", "2b", 0, 0, 0], ["Cu", "2c", "1/3", "2/3", 0.25], ["Te", "2d", "2/3", "1/3", 0.25], ["O", "12i", 0.0079, 0.3708, 0.6423]], "relaxed_in": "r²SCAN", "starting_structure": "a guess, made by putting other elements into another crystal's structure, and relaxing or resizing it with learned potentials"}, "values": {"electron_mass_mₑ": 16, "electron_masses_by_direction_mₑ": {"in the ab plane": 17, "along c": 14}, "electron_density_of_states_mass_mₑ": 12, "effective_density_of_conduction_states_at_300_K_per_cm3": 1.1e+21, "distance_to_the_next_conduction_band_of_its_spin_eV": 0.0, "hole_mass_mₑ": 4.8, "hole_masses_by_direction_mₑ": {"in the ab plane": 4.1, "along c": 7.2}, "hole_density_of_states_mass_mₑ": 4.9, "effective_density_of_valence_states_at_300_K_per_cm3": 2.7e+20, "distance_to_the_next_valence_band_of_its_spin_eV": 0.0}, "ground_state": {"method": "r²SCAN", "program": "dft", "energy_above_hull_meV_per_atom": 0, "magnetic_order": "antiferromagnetic"}, "notes_on_the_results": {"notes": ["The gap of these bands, 0.36 eV, is well under HSE06's, 2.88, but HSE06 can overstate the gaps of such compounds, so either may be the nearer.", "The real crystal may be a metal, without these band edges.", "The magnetic cell is twice as large as the crystal's primitive cell. That folds the bands, so the next band can be the same one, brought from another wavevector.", "The remaining notes are on the crystal's structure and ground state.", "Its Eu has a moment of about 6 μB, which marks it as trivalent, or nearly so. The real trivalent ion has no moment in its ground state, since its orbital moment, which is left out here, cancels its spin. r²SCAN also puts its one empty majority-spin 4f level at or just above the Fermi level, which closes any real gap or makes it far too narrow.", "In its magnetic order, a distortion strains the crystal by up to 0.3% and shifts atoms by up to 0.02 Å, which is averaged out in the structure that is given.", "The ground state's band edges weren't searched for again with spin–orbit coupling, so its gap with that may be too wide."], "on_the_method": {"known_error": "We have no test on magnets or on bands as narrow as its electrons' and holes', whose masses depend strongly on the functional, and whose real carriers often hop as small polarons."}}, "run_times": {"this_property": ["r²SCAN single point with band energies, 7 runs (36 atoms, 90 k-points, spin-polarised): from 48 s (bands at 38 k-points) to 3.8 min (bands at 160 k-points) on 16 vCPUs (AMD EPYC), summing to 13 min.", "BoltzTraP2, band interpolation and Boltzmann transport (36 atoms, 20 bands, 463 irreducible k-points): 6 s on 4 vCPUs (Intel Xeon).", "Together these used 3.6 vCPU-hours."]}}